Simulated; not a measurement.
{"title": "PH₃(g) + H* → PH₂* + H₂(g), at a surface Si atom on H-covered Si(001)-2×1, with one C atom just under the site", "sort": "exchange with a surface group", "process": "epitaxy on Si from the vapour, or its doping, pretreatment or contamination", "equation": "PH₃(g) + H* → PH₂* + H₂(g)", "surface": "H-covered Si(001)-2×1, with one C atom just under the site: rows of dimers, eight to a cell. Each dangling bond bears H. The site is a surface Si atom. In the equation, * marks a group on the surface.", "molecules": ["phosphine"], "series": [{"series": "exchange with a surface group, as a guest atom changes (reaction: PH₃(g) + H* → PH₂* + H₂(g); crystal: Si; face: (001)-2×1; cover of the other sites: H; at a surface Si atom)", "what_changes": "a guest atom", "here": "with one C atom just under the site"}, {"series": "exchange with a surface group, as the reaction changes (crystal: Si; face: (001)-2×1; cover of the other sites: H; a guest atom: with one C atom just under the site; at a surface Si atom)", "what_changes": "the reaction", "here": "PH₃(g) + H* → PH₂* + H₂(g)"}], "method": {"slab": "The slab has 7 atomic layers, and was built at the bulk's r²SCAN+rVV10 lattice constants. Its lowest two layers are held, as is the underside's ending of H. The top's reconstruction and cover were chosen, and weren't tested against others. For this record DFT relaxed all but the 64 held atoms of the slab's 160 (Si₁₁₁CH₄₈), in a periodic cell of 15.37 by 15.37 Å at 90° (2.36 nm²) that is 27.5 Å high.", "dft": "Plane-wave PAW DFT in our DFT code, with a cutoff of 510 eV (around which the plane waves fade out), the single k-point (0.25, 0.25), Gaussian smearing of 0.02 eV and a dipole correction. Each gas is one molecule in a box, at the same cutoff. Structures were converged on r²SCAN+rVV10's own forces, to 0.03 eV/Å unless a doubt says otherwise, by our optimiser, in which a learned potential only chooses the next point. Each energy is then a single point with a search for lower electronic states, magnetic ones included. The values in HSE06-D3(BJ), rev-vdW-DF2, RPBE and ωB97M-V are such single points on r²SCAN+rVV10's structures, and not those methods' own minima or saddles. RPBE has no dispersion term, so can put a state that dispersion binds, as it does a large adsorbed molecule, far too high.", "search": "Paths were searched with the potential PET-MAD (PET-MAD-S 1.6, learned from r²SCAN without spin), with D3(BJ) added. From 1 choice of reacting atoms it relaxed 112 poses with the bonds half made, tried to climb from 16 of them to saddles, and drove the bonds from 10 other starts, and found 23 paths, repeats included. 6 of the lowest paths were then tried in DFT. The record gives one that runs downhill from the gas if there is one, and otherwise the lowest, preferring those without side reactions. Each saddle has a negative curvature in DFT, and was followed down on both sides. A lower path, or another reaction altogether, may exist. Any barrier between the gas and the path's start wasn't searched for in DFT.", "clusters": "A value “on a cluster” is the slab's in ωB97M-V, plus the named method's less ωB97M-V's on CH13PSi3, which is cut from each structure around the reacting atoms, with H on its 8 cut bonds. A gas is its own cluster. Those runs are our DFT code's, all-electron and scalar-relativistic, with the functionals in x2c-TZVPPall with added diffuse functions, and with no counterpoise correction. CCSD(T) is on restricted Hartree–Fock orbitals, with a frozen core and frozen natural orbitals, in x2c-TZVPPall, and MP2 adds the step to x2c-QZVPPall with diffuse functions, without extrapolating. Whatever the cluster leaves out, such as most of a molecule's binding by dispersion, stays the hybrid's. As a test of the cut, the change from r²SCAN+rVV10 to ωB97M-V in the barrier differs by 0.01 eV between cluster and slab, or 1% of that value.", "zero_point_terms": "They are harmonic, from the vibrations of 10 atoms at and around the reacting bonds, with all the others held. Each is for r²SCAN+rVV10's own states, and needn't suit a method whose value is between others.", "warnings": "The optimiser's points go through the program's interface for dynamics, which can warn of a trajectory's energy whenever the search jumps to an unrelated structure. A real change of electronic state at a given structure shows against its single point, and is then listed as a doubt."}, "known_errors": ["This sort of step hasn't been checked against measurements. Where 17 of our saddles' energies from the gas were set against experiments, mostly for small molecules on silicon and metals, r²SCAN+rVV10 was off by 0.38 eV on average (70% of their mean size), and too low in 16. On the same structures the error was 0.30 eV (55%) in rev-vdW-DF2, 0.28 eV (51%) in RPBE.", "In 94 random steps of this kind, a second search with two to four times the tries found a path more than 0.1 eV lower, or one with no barrier, in 6, where barriers averaged 1.0 eV. Six slower ones hadn't ended, and neither search can find a mechanism that wasn't among its routes.", "On our structures, mostly of non-metals, VASP's single points repeated 133 of r²SCAN+rVV10's barriers to 0.008 eV on average (1% of their mean size), and 159 reaction energies to 0.012 eV (1%). A finer k-mesh moved such values by under 0.01 eV on average (under 1%), and by 0.17 eV at most.", "Energies are electronic ones, extrapolated to no smearing, with no zero-point, thermal or entropy terms and no spin–orbit coupling. They hold for this slab and coverage, and the slab's size wasn't varied for this case."], "reacting_bonds": {"site_and_mechanism": "the two bonds swap partners", "bonds_to_form": ["P161–Si11", "H162–H159"], "bonds_to_break": ["P161–H162", "Si11–H159"]}, "outcome": "One saddle was found on the path.", "values": [{"quantity": "barrier", "definition": "The energy of the saddle less that of the path's start.", "eV": {"r²SCAN+rVV10": 2.03, "CCSD(T) on a cluster": 2.4, "HSE06-D3(BJ)": 1.99, "rev-vdW-DF2": 1.96, "RPBE": 2.16, "ωB97M-V": 2.43}, "agreement": "The slab's 4 methods with dispersion span 0.47 eV, or 23% of r²SCAN+rVV10's value.", "zero_point_term_to_add_eV": {"r²SCAN+rVV10": -0.09}}, {"quantity": "saddle's energy from the gas", "definition": "The energy of the saddle less that of the reactants apart. It's negative where the saddle lies below the gas's level.", "eV": {"r²SCAN+rVV10": 1.82, "CCSD(T) on a cluster": 2.15, "HSE06-D3(BJ)": 1.71, "rev-vdW-DF2": 1.76, "RPBE": 2.3, "ωB97M-V": 2.16}, "agreement": "The slab's 4 methods with dispersion agree on the sign, and span 0.45 eV, or 25% of r²SCAN+rVV10's value. RPBE, without dispersion, has the same sign as r²SCAN+rVV10.", "zero_point_term_to_add_eV": {"r²SCAN+rVV10": -0.05}}, {"quantity": "reverse barrier", "definition": "The energy of the saddle less that of the path's end.", "eV": {"r²SCAN+rVV10": 2.08, "CCSD(T) on a cluster": 2.4, "HSE06-D3(BJ)": 2.09, "rev-vdW-DF2": 2.07, "RPBE": 2.24, "ωB97M-V": 2.39}, "agreement": "The slab's 4 methods with dispersion span 0.32 eV, or 15% of r²SCAN+rVV10's value.", "zero_point_term_to_add_eV": {"r²SCAN+rVV10": 0.01}}, {"quantity": "largest rise", "definition": "Each method's own largest rise from one state to a later one, between the reactants and the products, among the states that it calculated. In r²SCAN+rVV10 it's from the path's start to the saddle.", "eV": {"r²SCAN+rVV10": 2.03, "CCSD(T) on a cluster": 2.4, "HSE06-D3(BJ)": 1.99, "rev-vdW-DF2": 1.96, "RPBE": 2.3, "ωB97M-V": 2.43}, "agreement": "The slab's 4 methods with dispersion span 0.47 eV, or 23% of r²SCAN+rVV10's value.", "zero_point_term_to_add_eV": {"r²SCAN+rVV10": -0.09}}, {"quantity": "adsorption energy", "definition": "The energy of the path's start less that of the reactants apart. It's negative where the gas binds, before it reacts. Only places near the reacting sites were searched.", "eV": {"r²SCAN+rVV10": -0.2, "CCSD(T) on a cluster": -0.25, "HSE06-D3(BJ)": -0.28, "rev-vdW-DF2": -0.2, "RPBE": 0.14, "ωB97M-V": -0.27}, "agreement": "The slab's 4 methods with dispersion agree on the sign, and span 0.08 eV, or 40% of r²SCAN+rVV10's value. RPBE, without dispersion, has the opposite sign to r²SCAN+rVV10.", "zero_point_term_to_add_eV": {"r²SCAN+rVV10": 0.04}}, {"quantity": "reaction energy", "definition": "The energy of the products apart less that of the reactants apart. It's negative where the step releases energy. The surface after was relaxed from this path's end, and may not be in its lowest form.", "eV": {"r²SCAN+rVV10": -0.23, "CCSD(T) on a cluster": -0.21, "HSE06-D3(BJ)": -0.32, "rev-vdW-DF2": -0.26, "RPBE": 0.05, "ωB97M-V": -0.18}, "agreement": "The slab's 4 methods with dispersion agree on the sign, and span 0.14 eV, or 61% of r²SCAN+rVV10's value. RPBE, without dispersion, has the opposite sign to r²SCAN+rVV10.", "zero_point_term_to_add_eV": {"r²SCAN+rVV10": -0.11}}, {"quantity": "reaction energy before anything leaves", "definition": "The energy of the path's end less that of the reactants apart.", "eV": {"r²SCAN+rVV10": -0.26, "CCSD(T) on a cluster": -0.25, "HSE06-D3(BJ)": -0.38, "rev-vdW-DF2": -0.31, "RPBE": 0.06, "ωB97M-V": -0.22}, "agreement": "The slab's 4 methods with dispersion agree on the sign, and span 0.16 eV, or 62% of r²SCAN+rVV10's value. RPBE, without dispersion, has the opposite sign to r²SCAN+rVV10.", "zero_point_term_to_add_eV": {"r²SCAN+rVV10": -0.06}}, {"quantity": "desorption energy of what leaves", "definition": "The energy of the products apart less that of the path's end. It includes the surface's relaxation afterwards, and no barrier to it was searched for.", "eV": {"r²SCAN+rVV10": 0.02, "CCSD(T) on a cluster": 0.04, "HSE06-D3(BJ)": 0.06, "rev-vdW-DF2": 0.05, "RPBE": -0.01, "ωB97M-V": 0.05}, "agreement": "The slab's 4 methods with dispersion agree on the sign, and span 0.04 eV.", "zero_point_term_to_add_eV": {"r²SCAN+rVV10": -0.05}}], "rate_constants": {"about": "log₁₀ of rates in s⁻¹ over one saddle at one site, by harmonic transition-state theory. Each takes its method's energies, and r²SCAN+rVV10's quantum vibrations of the atoms that the zero-point terms cover, with those under 50 cm⁻¹ raised to that. The spread is that of the methods with dispersion. It isn't the whole error, since tunnelling, other paths, anharmonic motion and the other atoms' entropy are left out. None is given where a barrier is too low for the theory, or from a molecule that the method binds by under 3kT. They haven't been checked against measurements, and aren't rates of growth or etching.", "tables": [{"of": "From the gas over the saddle. It's for a free site and an ideal gas at 1 Torr, and holds while adsorbed molecules mostly desorb again. None is given where they would mostly fill the site.", "rates": [{"celsius": 400, "log10_per_second": {"r²SCAN+rVV10": -10.8, "CCSD(T) on a cluster": -13.3, "HSE06-D3(BJ)": -10.0, "rev-vdW-DF2": -10.4, "RPBE": -14.4, "ωB97M-V": -13.4}, "spread_in_decades": 3.4}, {"celsius": 600, "log10_per_second": {"r²SCAN+rVV10": -7.6, "CCSD(T) on a cluster": -9.5, "HSE06-D3(BJ)": -7.0, "rev-vdW-DF2": -7.3, "RPBE": -10.4, "ωB97M-V": -9.6}, "spread_in_decades": 2.6}, {"celsius": 800, "log10_per_second": {"r²SCAN+rVV10": -5.6, "CCSD(T) on a cluster": -7.1, "HSE06-D3(BJ)": -5.1, "rev-vdW-DF2": -5.3, "RPBE": -7.8, "ωB97M-V": -7.2}, "spread_in_decades": 2.1}, {"celsius": 1000, "log10_per_second": {"r²SCAN+rVV10": -4.1, "CCSD(T) on a cluster": -5.4, "HSE06-D3(BJ)": -3.7, "rev-vdW-DF2": -3.9, "RPBE": -6.0, "ωB97M-V": -5.5}, "spread_in_decades": 1.8}]}, {"of": "From the path's start over the saddle. The molecule can desorb instead, so this doesn't rank gases by how readily they react.", "rates": [{"celsius": 400, "log10_per_second": {"r²SCAN+rVV10": null, "CCSD(T) on a cluster": -5.7, "HSE06-D3(BJ)": -2.6, "rev-vdW-DF2": null, "RPBE": null, "ωB97M-V": -5.9}}, {"celsius": 600, "log10_per_second": {"r²SCAN+rVV10": null, "CCSD(T) on a cluster": null, "HSE06-D3(BJ)": 0.6, "rev-vdW-DF2": null, "RPBE": null, "ωB97M-V": null}}]}]}, "states": {"about": "All of these are r²SCAN+rVV10's, unless a key names another method. An atom's number is its place in the cell, and a bonded neighbour is any atom within about 1.3 times the sum of the covalent radii, which at a saddle can be a mere contact. Energies count from the surface before the step, with any arriving gas far away. An imaginary wavenumber is from DFT's curvature along a direction that the optimiser's model gave, so its size is a lower limit. Stiff vibrations are the harmonic ones above 1300 cm⁻¹, of the atoms around the reacting bonds alone. Bader's charges are left out where their basins were doubtful, and on a slab with covalent bonds between like atoms, where their signs can mislead. Löwdin's are on another scale, and are too positive by the electrons that their orbitals miss, as their mean shows. A slab's gap and edges are those of the whole thin slab at its k-points, surface states and underside included, so they aren't the material's own. Those points omit Γ, so they can overstate even the slab's gap, and serve only to compare states. Where a molecule has no bound empty level, its LUMO is a state of its box. The dipole is the whole cell's, and is positive where its positive end is on top.", "in_order": [{"state": "the surface before the step", "is": "a minimum", "lengths_Å": {"Si11–H159": 1.49}, "stiff_vibrations_per_cm": [2153, 2160], "bonded_neighbours_Å": {"Si11": "H159 1.49, C23 1.97, Si27 2.40, Si12 2.43", "H159": "Si11 1.49"}, "loewdin_charges_e": {"Si11": 0.41, "H159": -0.06, "mean of all atoms": 0.04}, "gap_eV": {"r²SCAN+rVV10": 1.84, "HSE06-D3(BJ)": 2.3}, "band_edges_from_the_vacuum_eV": {"r²SCAN+rVV10": {"highest_filled": -5.36, "lowest_empty": -3.52}, "HSE06-D3(BJ)": {"highest_filled": -5.61, "lowest_empty": -3.31}}, "dipole_e_Å": 0.21}, {"state": "the arriving gas", "is": "a molecule of PH₃", "lengths_Å": {"P161–H162": 1.42}, "stiff_vibrations_per_cm": [2395, 2403, 2405], "bonded_neighbours_Å": {"P161": "H162 1.42, H163 1.42, H164 1.42", "H162": "P161 1.42"}, "loewdin_charges_e": {"P161": 0.06, "H162": 0.04, "mean of all atoms": 0.05}, "homo_lumo_gap_eV": {"r²SCAN+rVV10": 6.77, "HSE06-D3(BJ)": 6.92}}, {"state": "the path's start", "is": "a minimum", "energy_eV": -0.2, "lengths_Å": {"P161–Si11": 3.69, "H162–H159": 2.94, "P161–H162": 1.42, "Si11–H159": 1.49}, "stiff_vibrations_per_cm": [2148, 2167, 2392, 2403, 2410], "bonded_neighbours_Å": {"Si11": "H159 1.49, C23 1.97, Si27 2.41, Si12 2.43", "H159": "Si11 1.49", "P161": "H162 1.42, H163 1.42, H164 1.42", "H162": "P161 1.42"}, "loewdin_charges_e": {"Si11": 0.41, "H159": -0.07, "P161": 0.07, "H162": 0.04, "mean of all atoms": 0.04}, "gap_eV": {"r²SCAN+rVV10": 1.85, "HSE06-D3(BJ)": 2.31}, "dipole_e_Å": 0.35}, {"state": "the saddle", "is": "a saddle", "energy_eV": 1.82, "lengths_Å": {"P161–Si11": 2.31, "H162–H159": 1.25, "P161–H162": 1.53, "Si11–H159": 1.85}, "angles_deg": {"H162–P161–Si11": 79, "H159–Si11–P161": 62, "P161–H162–H159": 103, "Si11–H159–H162": 108}, "imaginary_wavenumber_per_cm": 1349, "stiff_vibrations_per_cm": [1845, 2128, 2192, 2446], "bonded_neighbours_Å": {"Si11": "H159 1.85, C23 1.98, P161 2.31, Si27 2.39, Si12 2.49", "H159": "Si11 1.85", "P161": "H164 1.41, H163 1.45, H162 1.53, Si11 2.31", "H162": "P161 1.53"}, "loewdin_charges_e": {"Si11": 0.4, "H159": -0.17, "P161": 0.25, "H162": 0.1, "mean of all atoms": 0.04}, "gap_eV": {"r²SCAN+rVV10": 1.82, "HSE06-D3(BJ)": 2.28}, "dipole_e_Å": 0.47}, {"state": "the path's end", "is": "a minimum", "energy_eV": -0.26, "lengths_Å": {"P161–Si11": 2.26, "H162–H159": 0.74, "P161–H162": 3.24, "Si11–H159": 5.48}, "stiff_vibrations_per_cm": [2151, 2360, 2390, 4402], "bonded_neighbours_Å": {"Si11": "C23 1.98, P161 2.26, Si27 2.40, Si12 2.43", "H159": "H162 0.74", "P161": "H163 1.42, H164 1.42, Si11 2.26", "H162": "H159 0.74"}, "loewdin_charges_e": {"Si11": 0.38, "H159": 0.03, "P161": -0.01, "H162": 0.04, "mean of all atoms": 0.04}, "gap_eV": {"r²SCAN+rVV10": 1.85, "HSE06-D3(BJ)": 2.31}, "dipole_e_Å": 0.16}, {"state": "the surface after the step", "is": "a minimum", "lengths_Å": {"P161–Si11": 2.26}, "stiff_vibrations_per_cm": [2152, 2361, 2388], "bonded_neighbours_Å": {"Si11": "C23 1.98, P161 2.26, Si27 2.40, Si12 2.43", "P161": "H163 1.42, H164 1.42, Si11 2.26"}, "loewdin_charges_e": {"Si11": 0.38, "P161": -0.01, "mean of all atoms": 0.04}, "gap_eV": {"r²SCAN+rVV10": 1.85, "HSE06-D3(BJ)": 2.31}, "band_edges_from_the_vacuum_eV": {"r²SCAN+rVV10": {"highest_filled": -5.39, "lowest_empty": -3.54}, "HSE06-D3(BJ)": {"highest_filled": -5.64, "lowest_empty": -3.33}}, "dipole_e_Å": 0.17}, {"state": "the leaving gas", "is": "a molecule of H₂", "lengths_Å": {"H162–H159": 0.74}, "stiff_vibrations_per_cm": [4428], "bonded_neighbours_Å": {"H159": "H162 0.74", "H162": "H159 0.74"}, "loewdin_charges_e": {"H159": 0.04, "H162": 0.04, "mean of all atoms": 0.04}, "homo_lumo_gap_eV": {"r²SCAN+rVV10": 10.91, "HSE06-D3(BJ)": 11.49}}]}, "structures": {"about": "Positions in Å of the reacting groups and the atoms that hold them, with the vacuum along +z. The slab is periodic in its plane, so two bonded atoms may be printed a cell apart. The minima and saddles are r²SCAN+rVV10's.", "the path's start": "Si11 8.26 7.33 14.62; Si12 10.67 7.59 14.91; C23 7.90 5.76 13.49; Si27 7.75 9.51 13.73; H159 7.59 7.09 15.93; P161 8.69 9.20 17.77; H162 7.29 9.22 17.94; H163 8.92 10.18 18.77; H164 8.89 8.11 18.65", "the saddle": "Si11 8.13 7.37 14.58; Si12 10.59 7.60 14.87; C23 7.90 5.74 13.49; Si27 7.76 9.56 13.70; H159 6.32 7.34 14.93; P161 7.46 7.68 16.77; H162 6.13 7.90 16.03; H163 8.22 8.00 17.96; H164 7.07 6.38 17.16", "the path's end": "Si11 8.27 7.35 14.63; Si12 10.66 7.62 14.90; C23 7.89 5.76 13.51; Si27 7.76 9.51 13.70; H159 5.09 10.24 18.03; P161 7.41 7.42 16.72; H162 5.70 9.82 18.08; H163 7.90 6.17 17.17; H164 6.13 6.91 16.38"}, "run_times": ["relaxations with the learned potential PET-MAD and D3(BJ) (160 atoms): 36 s on 8 vCPUs (AMD EPYC).", "search for the step's paths with the learned potential PET-MAD and D3(BJ) (164 atoms): 2,937 s on 16 vCPUs (Intel Xeon).", "r²SCAN+rVV10 relaxation in our DFT code, with the learned potential PET-MAD choosing the steps, 5 runs (160 to 164 atoms): 77 to 128 s each on 16 vCPUs (AMD EPYC).", "r²SCAN+rVV10 single point in our DFT code, with a search for lower electronic states, 8 runs (160 to 164 atoms): 134 to 166 s each on 16 vCPUs (AMD EPYC).", "r²SCAN+rVV10 relaxation of a molecule in our DFT code, with the learned potential PET-MAD choosing the steps, 3 runs (2 to 4 atoms): 12 to 22 s each on 8 vCPUs (AMD EPYC, Intel Xeon).", "r²SCAN+rVV10 single point of a molecule in our DFT code, with a search for lower electronic states, 2 runs (2 to 4 atoms): 16 to 32 s each on 8 vCPUs (AMD EPYC).", "r²SCAN+rVV10 search for saddles and their ends in our DFT code, with the learned potential PET-MAD choosing the steps (164 atoms): 2,171 s on 16 vCPUs (AMD EPYC).", "rev-vdW-DF2 single point of a molecule in our DFT code, with a search for lower electronic states, 2 runs (2 to 4 atoms): 9 to 16 s each on 8 vCPUs (AMD EPYC).", "RPBE single point of a molecule in our DFT code, with a search for lower electronic states, 2 runs (2 to 4 atoms): 6 to 8 s each on 8 vCPUs (AMD EPYC).", "HSE06-D3(BJ) single point of a molecule in our DFT code, with a search for lower electronic states, 2 runs (2 to 4 atoms): 9 to 10 s each on 8 vCPUs (AMD EPYC, Intel Xeon).", "ωB97M-V single point of a molecule in our DFT code, with a search for lower electronic states, 2 runs (2 to 4 atoms): 29 to 34 s each on 8 vCPUs (AMD EPYC).", "rev-vdW-DF2 single point in our DFT code, with a search for lower electronic states (160 atoms): 80 s on 16 vCPUs (AMD EPYC).", "RPBE single point in our DFT code, with a search for lower electronic states (160 atoms): 57 s on 16 vCPUs (AMD EPYC).", "HSE06-D3(BJ) single point in our DFT code, with a search for lower electronic states (160 atoms): 26 s on one H200.", "ωB97M-V single point in our DFT code, with a search for lower electronic states (160 atoms): 73 s on one H200.", "rev-vdW-DF2 single points on 4 structures in our DFT code, with a search for lower electronic states (164 atoms): 352 s on 16 vCPUs (AMD EPYC).", "RPBE single points on 4 structures in our DFT code, with a search for lower electronic states (164 atoms): 278 s on 16 vCPUs (AMD EPYC).", "HSE06-D3(BJ) single points on 4 structures in our DFT code, with a search for lower electronic states (164 atoms): 78 s on one H200.", "ωB97M-V single points on 4 structures in our DFT code, with a search for lower electronic states (164 atoms): 309 s on one H200.", "r²SCAN+rVV10 force constants by finite differences in our DFT code, 5 runs (160 to 164 atoms): 568 to 1,129 s each on 16 vCPUs (AMD EPYC).", "r²SCAN+rVV10 force constants by finite differences in our DFT code, 2 runs (2 to 4 atoms): 36 to 39 s each on 8 vCPUs (AMD EPYC).", "single points of a molecule or a capped cluster in HSE06-D3(BJ), ωB97M-V, r²SCAN+rVV10, in a triple-zeta basis, in our DFT code, 7 runs (2 to 18 atoms): 3 to 11 s each on 8 vCPUs (AMD EPYC, Intel Xeon).", "CCSD(T) of a molecule or a capped cluster in a triple-zeta basis, with MP2 in a quadruple-zeta one, in our DFT code, 7 runs (2 to 18 atoms): 3 to 117 s each on 8 vCPUs (AMD EPYC, Intel Xeon)."]}